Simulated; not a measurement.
{"formula": "CsBi2", "space_group": "Fd-3m", "property": "relaxed structure and formation energy", "method": {"name": "r²SCAN+rVV10", "program": "our DFT code", "known_error": "On compounds with a large volume per atom in our tests, it missed measured formation enthalpies by 0.06 eV per atom and volumes by 1.7% on average. Its competing phases and elements may have used one too. Put on one zero, their energies agreed within 0.13 meV per atom in nine of ten, but about one magnetic run in fifty ended in another state."}, "notes": ["A learned potential took the relaxation's first steps, and DFT finished it. No distortion of lower symmetry was looked for, except any that an order of spins or orbitals brings, so the crystal may be unstable against one.", "The hull is built from a list of measured and predicted phases of these elements, in the same method. Most of those were relaxed by a learned potential and then loosely by DFT, which in a few left the potential's cell as it was.", "Without spin–orbit coupling, which lowers free atoms of Tl, Pb, Bi and Po, the cohesive energy is too high.", "The states at the Fermi level are averaged over about 0.1 eV.", "The formation energy is relative to bcc Cs and rhombohedral Bi."], "values": {"formation_energy_eV_per_atom": -0.402, "energy_above_hull_meV_per_atom": 0, "cohesive_energy_eV_per_atom": 2.36, "band_gap_eV": 0.0, "states_at_fermi_level_per_eV_per_atom": 0.43, "unenhanced_sommerfeld_coefficient_mJ_per_K2_per_mol_of_atoms": 1.01, "density_g_per_cm3": 8.05, "volume_Å3_per_atom": 37.89, "magnetic_order": "none", "formation_energy_with_spin_orbit_eV_per_atom": -0.453, "band_gap_with_spin_orbit_eV": 0.0, "states_at_fermi_level_with_spin_orbit_per_eV_per_atom": 0.46, "dimensions_of_bonding": 3, "is_polar": false, "nearest_neighbours_Å": {"Bi–Bi": 3.43, "Cs–Bi": 4.02}, "neighbours": {"Cs": "12 Bi at 4.02 Å and 4 Cs at 4.20 Å", "Bi": "6 Bi at 3.43 Å and 6 Cs at 4.02 Å"}, "lowest_mixture_of_other_formulas": null, "energy_above_that_mixture_meV_per_atom": null}, "measured": ["The measured Debye temperature is 123 K, from the low-temperature heat capacity, on single crystals (Gutowska et al., The Journal of Physical Chemistry C, 2023).", "The measured electron–phonon coupling is 0.87, by McMillan's formula from the critical temperature, on single crystals (Gutowska et al., The Journal of Physical Chemistry C, 2023).", "Measured: band gap 0 eV (a metal, no gap)."], "structure": {"origin_choice": 2, "cell": {"a": 9.688}, "sites": [["Cs", "8a", 0.125, 0.125, 0.125], ["Bi", "16d", 0.5, 0.5, 0.5]], "relaxed_in": "r²SCAN+rVV10", "before_relaxation": {"source": "a calculated one from the Materials Project", "space_group": "Fd-3m", "origin_choice": 2, "cell": {"a": 9.759}, "sites": [["Cs", "8a", 0.125, 0.125, 0.125], ["Bi", "16d", 0.5, 0.5, 0.5]]}}, "notes_on_the_results": {"notes": ["The values with spin–orbit coupling rest on a further run, with no atom moved. All the others leave it out. In our tests on six compounds, our DFT code and VASP differed by 0.01 eV per atom on average in the coupling's effect on the formation energy. The coupling's change in the states at the Fermi level is only rough, above all near a band's edge, since its tetrahedra aren't corrected for the bands' curvature.", "Spin–orbit coupling's change in the crystal's energy is from a second pair of runs, with it and without it, on a k-mesh about twice as fine as usual for those. On the usual one, the run without it missed the ground state's energy by 49 meV per atom, and on the finer one by under 1. The coupling's change in the formation energy differs by 31 meV per atom between the two meshes, and no finer one was tried. Its other changes are from the first pair.", "An estimate puts this formula's other structure higher. It rests on a stored DFT result in our DFT code's r²SCAN, shifted by a fit to the scale of our DFT code's r²SCAN+rVV10. Only the shift depends on a structure that a learned potential relaxed. The nearest is in space group C2/m, and is estimated to lie about 25 meV per atom higher.", "The relaxed crystal is itself among the listed phases, one from the Materials Project, and the Materials Project or the COD lists a sample in its space group.", "No lower state came from starting with parallel or opposed spins. The first, coarse run had moments, which died in the relaxation."]}, "run_times": {"relaxation_and_ground_state": ["Our DFT code, r²SCAN+rVV10 single point, 6 runs (6 atoms): from 6 s to 16 s (both of those: 5×5×5 k-mesh, spin-polarised, light settings) on 4 vCPUs (AMD EPYC), summing to 59 s.", "Our DFT code, r²SCAN+rVV10 single point, 2 runs (12 atoms, 108 k-points, spin-polarised, light settings): 10 to 12 s each on 16 vCPUs (AMD EPYC).", "Our DFT code, r²SCAN+rVV10 relaxation, 3 runs (6 atoms): from 7 s (432 k-points, 4 steps) to 17 s (6×6×6 k-mesh, spin-polarised, 5 steps) on 16 vCPUs, summing to 34 s.", "Our DFT code, r²SCAN+rVV10 single point with band energies, 2 runs (6 atoms, bands at 45 k-points): 10 s (6×6×6 k-mesh) and 15 s (432 k-points) on 4 vCPUs (AMD EPYC).", "Our DFT code, r²SCAN+rVV10 single point with density of states (6 atoms, 5×5×5 k-mesh, 10×10×10 k-mesh for the density of states): 9 s on 4 vCPUs (AMD EPYC).", "Our DFT code, r²SCAN+rVV10+SOC single point with density of states (6 atoms, 5×5×5 k-mesh, 10×10×10 k-mesh for the density of states): 10 s on 16 vCPUs (AMD EPYC).", "Our DFT code, r²SCAN+rVV10 single point with density of states (6 atoms, 9×9×9 k-mesh): 2.8 min on 4 vCPUs (Intel Xeon).", "Our DFT code, r²SCAN+rVV10+SOC single point with density of states (6 atoms, 9×9×9 k-mesh): 7.2 min on 4 vCPUs (Intel Xeon).", "Together these used 64 vCPU-minutes."]}}